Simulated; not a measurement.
{"material": "RhPb on ZnO(0001)", "family": "contacts to zinc oxide and gallium oxide", "design": {"semiconductor": "ZnO", "face": "(0001)", "contact": "RhPb"}, "name": "RhPb on ZnO(0001)", "semiconductor": "ZnO", "semiconductor_face": "(0001)", "contact": "RhPb", "contact_structure": "relaxed from COD 1537877", "contact_space_group": "P6/mmm", "spin": "none, so any magnetic order is left out", "terminating_element": null, "segregated_element": null, "method": "Periodic cells of alternating semiconductor and contact, each with two interfaces and its own orientation of the contact, which takes the strain. The learned potential PET-MAD chose each cell's endings and arrangement. Our DFT code then relaxed all but the semiconductor's middle in r²SCAN (PAW, 480 eV). A barrier joins r²SCAN's Fermi level to the bulk's HSE06 band edges through the electrostatic potential in that middle, with spin–orbit coupling in the valence edge. It is the named face's, and the interface energy is the mean of that face's and the opposite one's. The interface energy is against the bulk semiconductor and the strained contact, whose strain energy is the learned potential's, at the chemical potentials given, which are in the middle of any range that is left free, and against the pure element for any added atoms. That with no reservoir has each cell at the potentials that favour it least, of those that the two crystals allow. A relaxation has settled once its forces are under 0.12 eV/Å and the next step promises under 0.03 eV, or once they are under 0.35 eV/Å and two steps have gained under 0.03 eV.", "check_against_measurements": {"summary": "This method failed its comparison with measurements on such contacts. Against published electron barriers of 28 contacts on ZnO and β-Ga₂O₃, it was 0.57 eV off (root mean square), and 0.28 eV too low on average. The difference between two contacts was 0.75 eV off, which is worse than the 0.25 eV of predicting none, as it makes barriers vary with the metal far more than measured ones do. Compounds and interface energies are unchecked. That comparison came before the search was made to favour stoichiometric faces, and a rerun of most of its cases was still worse than predicting none. The calculated gaps of ZnO and β-Ga₂O₃ are only 2.50 and 4.19 eV, against a measured 3.35 (as quoted in Allen's thesis, University of Canterbury, 2008) and 4.88 (as quoted by Mock et al., Physical Review B 96, 245205, 2017), so hole barriers are probably too low. So these values are this method's, and aren't known to be a real contact's.", "properties": {}}, "notes": ["with one cell, the barrier is that of the arrangement found, and another search could give a different one", "on this polar face the barrier is rough, as the potential's slope in the semiconductor's middle is followed in a straight line to the face", "every interface is clean and at 0 K; the search lets the outer 3 to 4 Å of each crystal mix, which for a reactive metal can take up most or all of the contact, as that may be only 11 Å thick", "the search is short and can miss the lowest arrangement, and the barriers have no image lowering or band bending", "the k-mesh is shifted to leave out the zone's centre, so states at a band's very edge aren't sampled; a negative barrier means that the Fermi level lies in the band, and its size is rough", "VASP supplied the band edges' small steps from the k-mesh to the true extrema, and the spin–orbit shift", "in choosing the cells, any more or less O than a stoichiometric face has was priced at whichever end of the semiconductor's range of chemical potentials favours it least", "the search could add or remove outer atoms, so the element that meets the contact needn't be the one that usually ends this face"], "caution": "Some of these results are doubtful; see the notes after them.", "electron_barrier_eV": -0.85, "hole_barrier_eV": 3.35, "hse06_band_gap_eV": 2.5, "interface_energy_J_per_m2": 1.09, "interface_energy_with_no_reservoir_J_per_m2": 1.26, "values_are": "means over the cells", "cells_without_a_result": 0, "barrier_standard_error_eV": 0.27, "barrier_standard_error_is": "from the 0.27 eV by which such a contact's cells usually scatter", "chemical_potentials_against_the_elements_eV": {"Zn": -1.64, "O": -1.64, "Rh": -0.15, "Pb": -0.15}, "cells": [{"contact_face": "(0001)", "contact_strains_percent": [-1.7, -1.7], "area_angstrom2": 27.3, "formula": "O27Pb10Rh6Zn27", "electron_barrier_eV": -0.85, "hole_barrier_eV": 3.35, "interface_energy_J_per_m2": 1.09, "rough_electron_barrier_at_the_opposite_face_eV": 0.95, "k_mesh": [6, 6, 1], "largest_force_eV_per_angstrom": 0.099, "relaxation_settled": true, "thickest_mixed_layer_angstrom": 0.0, "contact_atoms": 16, "contact_atoms_over_3.6_angstrom_from_the_semiconductors": 12, "structure_from_the_learned_potential": {"lattice_angstrom": [[0.0, 5.61, 0.0], [-4.858, -2.805, 0.0], [1.639, 2.795, 38.843]], "species": ["Pb", "Pb", "Pb", "Pb", "O", "O", "O", "Zn", "Zn", "Zn", "O", "O", "O", "Zn", "Zn", "Zn", "O", "O", "O", "Zn", "Zn", "Zn", "O", "O", "O", "Zn", "Zn", "Zn", "O", "O", "O", "Zn", "Zn", "Zn", "O", "O", "O", "Zn", "Zn", "Zn", "O", "O", "O", "Zn", "Zn", "Zn", "O", "O", "O", "Zn", "Zn", "Zn", "Zn", "O", "O", "O", "Zn", "Zn", "Pb", "Pb", "Rh", "Rh", "Rh", "Pb", "Pb", "Pb", "Rh", "Rh", "Rh", "Pb"], "cartesian_positions_angstrom": [[-3.248, 1.85, -16.259], [-4.857, -0.971, -16.257], [-1.619, 2.79, -12.986], [-3.238, -0.014, -12.987], [-1.62, 2.808, -10.721], [-3.238, 0.001, -10.722], [-4.858, 2.808, -10.752], [-3.294, 1.902, -10.118], [-0.001, 1.809, -10.115], [-1.563, 4.708, -10.117], [-3.235, 1.869, -8.135], [-4.858, -0.93, -8.133], [-1.622, 4.674, -8.134], [-4.858, 2.805, -7.515], [-3.238, 0.0, -7.514], [-1.62, 2.805, -7.514], [-3.239, 0.002, -5.531], [-0.0, 0.001, -5.532], [-1.62, 2.806, -5.531], [-0.001, 1.87, -4.91], [-1.62, 4.675, -4.91], [-3.239, 1.87, -4.91], [0.0, 1.87, -2.929], [-1.619, 4.675, -2.929], [-3.239, 1.87, -2.929], [-3.239, 0.0, -2.296], [0.0, 0.0, -2.296], [-1.619, 2.805, -2.296], [-3.239, 0.0, -0.316], [0.0, 0.0, -0.316], [-1.619, 2.805, -0.316], [0.0, 1.87, 0.316], [-1.619, 4.675, 0.316], [-3.239, 1.87, 0.316], [0.0, 1.87, 2.296], [-1.619, 4.675, 2.296], [-3.239, 1.87, 2.296], [-3.239, 0.0, 2.929], [0.0, 0.0, 2.929], [-1.619, 2.805, 2.929], [-3.246, -0.004, 4.93], [-0.001, 0.007, 4.93], [-1.614, 2.801, 4.93], [-0.001, 1.869, 5.534], [-1.621, 4.674, 5.498], [-3.24, 1.869, 5.498], [-1.621, -0.936, 7.507], [-3.24, 1.869, 7.507], [-0.001, 1.869, 7.562], [-0.002, 5.584, 8.087], [-3.219, 0.011, 8.087], [-1.642, 2.816, 8.087], [-0.004, 1.869, 10.438], [-1.641, 2.816, 10.118], [-4.862, 2.784, 10.119], [-3.224, 0.01, 10.118], [-3.244, 1.87, 10.8], [-1.625, -0.935, 10.802], [-3.216, 1.833, 13.521], [-1.599, 4.64, 13.522], [-2.426, 3.248, 15.757], [-4.837, 1.817, 15.756], [-2.391, 0.444, 15.757], [-4.837, -0.97, 15.743], [-3.218, 1.834, 18.028], [-1.598, 4.637, 18.028], [-2.418, 0.426, 20.278], [-4.841, 1.837, 20.291], [-2.408, 3.231, 20.291], [-4.842, -0.975, 20.38]]}, "structure_relaxed_in_r2scan": {"lattice_angstrom": [[0.0, 5.61, 0.0], [-4.858, -2.805, 0.0], [1.689, 2.826, 38.809]], "species": ["Pb", "Pb", "Pb", "Pb", "O", "O", "O", "Zn", "Zn", "Zn", "O", "O", "O", "Zn", "Zn", "Zn", "O", "O", "O", "Zn", "Zn", "Zn", "O", "O", "O", "Zn", "Zn", "Zn", "O", "O", "O", "Zn", "Zn", "Zn", "O", "O", "O", "Zn", "Zn", "Zn", "O", "O", "O", "Zn", "Zn", "Zn", "O", "O", "O", "Zn", "Zn", "Zn", "Zn", "O", "O", "O", "Zn", "Zn", "Pb", "Pb", "Rh", "Rh", "Rh", "Pb", "Pb", "Pb", "Rh", "Rh", "Rh", "Pb"], "cartesian_positions_angstrom": [[-3.321, 1.817, -16.229], [-4.919, -1.0, -16.226], [-1.572, 2.81, -13.003], [-3.192, 0.016, -13.001], [-1.61, 2.809, -10.733], [-3.227, 0.002, -10.732], [-4.85, 2.808, -10.737], [-3.279, 1.902, -10.122], [0.01, 1.816, -10.12], [-1.56, 4.706, -10.115], [-3.228, 1.87, -8.134], [-4.852, -0.927, -8.133], [-1.616, 4.675, -8.13], [-4.85, 2.808, -7.523], [-3.233, 0.003, -7.516], [-1.614, 2.807, -7.516], [-3.235, 0.002, -5.529], [0.004, 0.002, -5.534], [-1.616, 2.806, -5.529], [0.003, 1.871, -4.915], [-1.615, 4.677, -4.916], [-3.236, 1.872, -4.915], [0.0, 1.87, -2.929], [-1.619, 4.675, -2.929], [-3.239, 1.87, -2.929], [-3.239, 0.0, -2.296], [0.0, 0.0, -2.296], [-1.619, 2.805, -2.296], [-3.239, 0.0, -0.316], [0.0, 0.0, -0.316], [-1.619, 2.805, -0.316], [0.0, 1.87, 0.316], [-1.619, 4.675, 0.316], [-3.239, 1.87, 0.316], [0.0, 1.87, 2.296], [-1.619, 4.675, 2.296], [-3.239, 1.87, 2.296], [-3.239, 0.0, 2.929], [0.0, 0.0, 2.929], [-1.619, 2.805, 2.929], [-3.246, -0.005, 4.92], [-0.001, 0.007, 4.92], [-1.613, 2.8, 4.92], [-0.001, 1.868, 5.548], [-1.62, 4.674, 5.503], [-3.24, 1.869, 5.503], [-1.619, -0.938, 7.5], [-3.239, 1.866, 7.5], [0.0, 1.866, 7.567], [0.0, 5.576, 8.108], [-3.212, 0.012, 8.107], [-1.646, 2.817, 8.105], [-0.002, 1.865, 10.429], [-1.642, 2.812, 10.123], [-4.859, 2.775, 10.128], [-3.219, 0.006, 10.126], [-3.239, 1.865, 10.837], [-1.622, -0.94, 10.837], [-3.225, 1.835, 13.539], [-1.609, 4.641, 13.542], [-2.476, 3.272, 15.766], [-4.846, 1.768, 15.772], [-2.359, 0.47, 15.778], [-4.845, -0.969, 15.755], [-3.231, 1.84, 18.029], [-1.608, 4.636, 18.028], [-2.448, 0.415, 20.274], [-4.847, 1.87, 20.294], [-2.387, 3.218, 20.285], [-4.846, -0.97, 20.36]]}}], "notes_on_the_results": {"notes": ["at electron barriers under 0.37 eV the Fermi level is inside r²SCAN's own conduction band, whose electrons may hold the barrier up", "the search could add or remove atoms at the chemical potentials given, as if from a reservoir, and the interface energy includes what that gained; had the two crystals been their only source, with pure elements left over, the same cells would give 1.26 J/m², or less if those elements reacted in turn"]}, "run_times": ["structure search with the learned potential PET-MAD (70 atoms): 375 s on 16 vCPUs (AMD EPYC).", "r²SCAN relaxation in our DFT code (70 atoms): 163 s on 16 vCPUs (Intel Xeon).", "r²SCAN single point in our DFT code (70 atoms): 194 s on 16 vCPUs (AMD EPYC)."]}